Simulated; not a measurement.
{"formula": "LiF", "space_group": "Fm-3m", "property": "the elastic constants, and the bulk, shear and Young's moduli", "method": {"name": "small strains, starting from the crystal as relaxed in r²SCAN+rVV10", "program": "our DFT code", "run_in": "r²SCAN+rVV10", "as_run": ["Our DFT code strained the relaxed crystal, in r²SCAN+rVV10."], "in_general": "The cell is strained slightly along each independent direction, its atoms are relaxed, and the elastic constants are read from the stresses, in the ground state's own method and magnetic order. The moduli are Hill's means for a dense polycrystal at 0 K. They say how a perfect crystal gives at first, and nothing of when it yields or breaks. Our DFT code, VASP or ABINIT gives the forces and stresses, and our own scripts fit the constants to them. Outside our DFT code they also relax the atoms, and they correct VASP's stress for its cutoff."}, "notes": ["Our DFT code strained the relaxed crystal, in r²SCAN+rVV10."], "structure": {"cell": {"a": 3.974}, "sites": [["Li", "4a", 0, 0, 0], ["F", "4b", 0.5, 0.5, 0.5]], "relaxed_in": "r²SCAN+rVV10", "starting_structure": "a measured one from the Crystallography Open Database"}, "values": {"bulk_modulus_in_GPa": 80, "shear_modulus_in_GPa": 60, "Young's_modulus_in_GPa": 145}, "notes_on_the_results": {"notes": ["Elastic constants in GPa (atoms relaxed under strains of about 1%): C₁₁ = 147, C₁₂ = 46.9, C₄₄ = 68.2.", "A polycrystal, by Hill's mean: bulk modulus 80.2 GPa, shear modulus 60.2 GPa, Young's modulus 145 GPa, Poisson's ratio 0.20."]}, "run_times": {"this_calculation": ["Our DFT code, r²SCAN+rVV10 relaxation in a fixed cell for the elastic constants, 2 runs (2 atoms, 10×10×10 k-mesh, 1 step): 3 s each on 4 vCPUs (Intel Xeon)."]}}